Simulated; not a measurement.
{"series": "Permittivity and gap: perovskite BaZrO₃ with 1 M for Ba in 8 formula units, stress-free", "what_changes": "M", "about": "These values are gathered from the members' own records, and the series may have further members that aren't given here. A pair of members is compared in the methods that have both. The methods disagree on it if two put it in opposite orders, each by more than any stated margin, and it's otherwise too close to tell if one is within that margin. Signs are counted likewise. A percentage is null where the mean size is within the margin. Agreement between methods doesn't show that they're right.", "quantities": [{"quantity": "1000 over the mean static permittivity", "methods_and_checks": ["DFT in VASP at 0 K, in small ordered cells, from structures that the learned potential PET-MAD proposed. Each functional has its own relaxations. A ferroelectric cell's permittivity is that of one frozen domain. So a dopant or strain that makes it more polar can lower it here, and yet raise it at room temperature, by bringing the Curie point nearer. No such permittivity has a check against measurements. Of the checks against measurements that bear on such cells, r²SCAN+rVV10 passed 2 and missed 1, as the members' records say. It missed the check of changes with doping and alloying. A doped cell is one arrangement in one shape of cell, either of which can decide the sign of a change."], "members": [{"member": "Ca", "note": "By formal charges, its ions' shifts give a polarisation in µC/cm² of 8.4 in r²SCAN+rVV10, 9.8 in PBEsol and 10 in the LDA. Its own record lists a doubt.", "r²SCAN+rVV10": 22.2, "PBEsol": 20.0, "LDA": 23.0}, {"member": "Cd", "note": "By formal charges, its ions' shifts give a polarisation in µC/cm² of 9.5 in r²SCAN+rVV10, 10.4 in PBEsol and 10.5 in the LDA. Its own record lists a doubt.", "r²SCAN+rVV10": 26.5, "PBEsol": 24.0, "LDA": 26.6}, {"member": "Mg", "note": "By formal charges, its ions' shifts give a polarisation in µC/cm² of 17.1 in r²SCAN+rVV10, 17.6 in PBEsol and 17.6 in the LDA. Its own record lists a doubt.", "r²SCAN+rVV10": 30.2, "PBEsol": 26.9, "LDA": 29.7}, {"member": "Zn", "note": "By formal charges, its ions' shifts give a polarisation in µC/cm² of 15.9 in r²SCAN+rVV10, 16.5 in PBEsol and 16.7 in the LDA. Its own record lists a doubt.", "r²SCAN+rVV10": 29.1, "PBEsol": 26.2, "LDA": 28.9}], "agreement": {"margin": 0.4, "all methods": {"on_each_member's_sign": {"agree": 4, "disagree": 0}, "on_each_pair's_order": {"agree": 6, "disagree": 0}}, "PBEsol against r²SCAN+rVV10": {"on_each_member's_sign": {"agree": 4, "disagree": 0}, "on_each_pair's_order": {"agree": 6, "disagree": 0}, "mean_difference": -2.73, "mean_absolute_difference_as_percent_of_the_mean_size": 10.1, "mean_absolute_difference_in_changes_between_members_as_percent_of_their_mean_size": 13.9}, "LDA against r²SCAN+rVV10": {"on_each_member's_sign": {"agree": 4, "disagree": 0}, "on_each_pair's_order": {"agree": 6, "disagree": 0}, "mean_difference": 0.05, "mean_absolute_difference_as_percent_of_the_mean_size": 1.5, "mean_absolute_difference_in_changes_between_members_as_percent_of_their_mean_size": 15.8}}}, {"quantity": "the permittivity between fields of ±1 MV/cm along the most polarisable axis", "methods_and_checks": ["DFT in VASP at 0 K, in small ordered cells, from structures that the learned potential PET-MAD proposed. Each functional has its own relaxations. For such cells it has no check against measurements. A doped cell is one arrangement in one shape of cell, either of which can decide the sign of a change."], "members": [{"member": "Ca", "note": "Its own record lists a doubt.", "r²SCAN+rVV10": 47.0, "PBEsol": 52.6, "LDA": 45.0}, {"member": "Cd", "note": "Its own record lists a doubt.", "r²SCAN+rVV10": 39.4, "PBEsol": 43.7, "LDA": 38.8}, {"member": "Mg", "note": "Its own record lists a doubt.", "r²SCAN+rVV10": 33.8, "PBEsol": 38.2, "LDA": 34.6}, {"member": "Zn", "note": "Its own record lists a doubt.", "r²SCAN+rVV10": 34.5, "PBEsol": 38.9, "LDA": 35.3}], "agreement": {"margin": 1.3, "all methods": {"on_each_member's_sign": {"agree": 4, "disagree": 0}, "on_each_pair's_order": {"agree": 5, "disagree": 0, "too_close_to_tell": 1}}, "PBEsol against r²SCAN+rVV10": {"on_each_member's_sign": {"agree": 4, "disagree": 0}, "on_each_pair's_order": {"agree": 5, "disagree": 0, "too_close_to_tell": 1}, "mean_difference": 4.68, "mean_absolute_difference_as_percent_of_the_mean_size": 12.1, "mean_absolute_difference_in_changes_between_members_as_percent_of_their_mean_size": 8.8}, "LDA against r²SCAN+rVV10": {"on_each_member's_sign": {"agree": 4, "disagree": 0}, "on_each_pair's_order": {"agree": 5, "disagree": 0, "too_close_to_tell": 1}, "mean_difference": -0.25, "mean_absolute_difference_as_percent_of_the_mean_size": 2.7, "mean_absolute_difference_in_changes_between_members_as_percent_of_their_mean_size": 22.0}}}, {"quantity": "the gap, in eV", "methods_and_checks": ["DFT in VASP at 0 K, in small ordered cells, from structures that the learned potential PET-MAD proposed. Each functional has its own relaxations, but for the hybrids and any G₀W₀, which are on the r²SCAN+rVV10 structures. Of the checks against measurements that bear on such cells, HSE06 passed 1 and missed none, as the members' records say. A doped cell is one arrangement in one shape of cell, either of which can decide the sign of a change."], "members": [{"member": "Ca", "note": "Its own record lists a doubt.", "r²SCAN+rVV10": 3.81, "PBEsol": 3.31, "LDA": 3.34, "HSE06": 4.83, "dielectric-dependent hybrid": 5.16}, {"member": "Cd", "note": "Its own record lists a doubt.", "r²SCAN+rVV10": 3.57, "PBEsol": 3.21, "LDA": 3.32, "HSE06": 4.66, "dielectric-dependent hybrid": 4.94}, {"member": "Mg", "note": "Its own record lists a doubt.", "r²SCAN+rVV10": 3.94, "PBEsol": 3.42, "LDA": 3.44, "HSE06": 4.96, "dielectric-dependent hybrid": 5.32}, {"member": "Zn", "note": "Its own record lists a doubt.", "r²SCAN+rVV10": 3.88, "PBEsol": 3.37, "LDA": 3.4, "HSE06": 4.92, "dielectric-dependent hybrid": 5.24}], "agreement": {"margin": 0.02, "all methods": {"on_each_member's_sign": {"agree": 4, "disagree": 0}, "on_each_pair's_order": {"agree": 5, "disagree": 0, "too_close_to_tell": 1}}, "PBEsol against r²SCAN+rVV10": {"on_each_member's_sign": {"agree": 4, "disagree": 0}, "on_each_pair's_order": {"agree": 6, "disagree": 0}, "mean_difference": -0.472, "mean_absolute_difference_as_percent_of_the_mean_size": 12.4, "mean_absolute_difference_in_changes_between_members_as_percent_of_their_mean_size": 41.5}, "LDA against r²SCAN+rVV10": {"on_each_member's_sign": {"agree": 4, "disagree": 0}, "on_each_pair's_order": {"agree": 5, "disagree": 0, "too_close_to_tell": 1}, "mean_difference": -0.425, "mean_absolute_difference_as_percent_of_the_mean_size": 11.2, "mean_absolute_difference_in_changes_between_members_as_percent_of_their_mean_size": 64.4}, "HSE06 against r²SCAN+rVV10": {"on_each_member's_sign": {"agree": 4, "disagree": 0}, "on_each_pair's_order": {"agree": 6, "disagree": 0}, "mean_difference": 1.04, "mean_absolute_difference_as_percent_of_the_mean_size": 27.4, "mean_absolute_difference_in_changes_between_members_as_percent_of_their_mean_size": 19.5}, "dielectric-dependent hybrid against r²SCAN+rVV10": {"on_each_member's_sign": {"agree": 4, "disagree": 0}, "on_each_pair's_order": {"agree": 6, "disagree": 0}, "mean_difference": 1.37, "mean_absolute_difference_as_percent_of_the_mean_size": 35.9, "mean_absolute_difference_in_changes_between_members_as_percent_of_their_mean_size": 8.5}}}]}